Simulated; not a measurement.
{"formula": "Sr3Ag5In6", "space_group": "Pmmn", "property": "orbital make-up of the electronic states", "method": {"name": "r²SCAN, with Löwdin's projections of the states", "program": "our DFT code", "known_error": "In our tests on 61 crystals, our DFT code and VASP agreed within 0.05 eV on a centre and 1 point on a share nine times in ten, but another choice of orbitals often changes a share by 10 to 60% of itself, and typically moves a centre by 0.1 eV, or by 0.3 for an early metal's d and 0.7 for a metal's p."}, "notes": ["Our DFT code projects the states on free atoms' orbitals, made orthogonal by Löwdin's method, and our own script averages over energy, so counts and shares are approximate.", "A shell's centre is the mean energy of the middle 80% of its filled states, over all its element's atoms, and its marks are the means around their 10% and 90% points. Its count includes its share of the bonds, so a formally empty shell has one too.", "Energies are from the Fermi level, and states are counted down to −12 eV, or −17 for In 5s and In 5p. A shell may have gaps between its marks, so its centre is a mean and needn't be a level. Weight in a distant band can pull a mark far out, and the centre too.", "Densities of states are of both spins, and are converged to about 5%, except beside narrow peaks and in dips. Those at the Fermi level are averaged over about 0.1 eV, so beside a steep edge they take in its tail.", "The rest of the states lies in shells that aren't named, such as most elements' outer s, or in no orbital, as between the atoms. Most metals' empty p shells aren't projected on, so their neighbours' counts and shares take in part of that weight.", "The empty d shell of Sr is projected on for the shares, and not for the counts.", "The d shell of Sr is wide enough to take in part of the neighbours' states, so its weight at the Fermi level can be too high.", "These states are calculated without spin–orbit coupling, which would split In 5p."], "values": {"filled_shells": {"Ag 4d": {"electrons_per_atom": 9.8, "centre_eV": -5.12, "lower_mark_eV": -5.8, "upper_mark_eV": -4.4}, "In 5s": {"electrons_per_atom": 1.4, "centre_eV": -5.52, "lower_mark_eV": -7.9, "upper_mark_eV": -1.7}, "In 5p": {"electrons_per_atom": 2.5, "centre_eV": -2.43, "lower_mark_eV": -6.1, "upper_mark_eV": -0.4}}, "states_at_the_fermi_level_per_eV_per_atom": 0.39, "mean_states_per_eV_per_atom_in_ranges_from_the_fermi_level": {"−1.5 to 0 eV": 0.42, "−0.3 to 0 eV": 0.4, "0 to 0.3 eV": 0.39, "0 to 1.5 eV": 0.39}, "shares_at_the_fermi_level_percent": {"In 5p": 53, "Sr 4d": 24, "In 5s": 6, "Ag 4d": 5, "the rest": 11}, "states_at_the_fermi_level_per_eV_per_atom_of_its_element": {"Sr 4d": 0.45, "Ag 4d": 0.051, "In 5s": 0.058, "In 5p": 0.49}}, "structure": {"origin_choice": 2, "cell": {"a": 4.733, "b": 14.148, "c": 10.378}, "sites": [["Sr", "2a", 0.25, 0.25, 0.2349], ["Sr", "4e", 0.25, 0.5521, 0.2578], ["Ag", "2a", 0.25, 0.25, 0.7172], ["Ag", "4e", 0.25, 0.1349, 0.9526], ["Ag", "4e", 0.25, 0.5914, 0.639], ["In", "2b", 0.25, 0.75, 0.0804], ["In", "2b", 0.25, 0.75, 0.4648], ["In", "4e", 0.25, 0.1016, 0.5153], ["In", "4e", 0.25, 0.5709, 0.9145]], "relaxed_in": "r²SCAN", "starting_structure": "a calculated one from the Alexandria database"}, "ground_state": {"method": "r²SCAN", "program": "our DFT code", "energy_above_hull_meV_per_atom": 31, "magnetic_order": "none"}, "notes_on_the_results": {"notes": ["Within 1.5 eV of the Fermi level the density of states, per eV and atom and averaged over about 0.1 eV, is highest (0.48) at −0.65 eV. Within 1.5 eV of the Fermi level it is lowest (0.34) at +0.40 eV."]}, "run_times": {"this_property": ["Our DFT code, r²SCAN single point with density of states, 2 runs (28 atoms, 96 k-points, 490-point k-mesh for the density of states): 3.4 to 4.5 min each on 16 vCPUs (Intel Xeon).", "Of these, the runs added for the analysis of the shells (methods run: r²SCAN) used 72 vCPU-minutes.", "Of these, the runs added for the analysis of the Fermi level (methods run: r²SCAN) used 54 vCPU-minutes.", "A calculation may also rest on runs that weren't added for it."]}}